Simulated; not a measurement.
{"formula": "EuCrF5", "space_group": "P2_1/c", "property": "plasma frequency and Fermi velocity", "method": {"name": "r²SCAN+U (U = 1 eV on Cr)", "program": "The DFT code and BoltzTraP2 26.3.1", "known_error": "In our tests on 28 metals, its plasma frequencies missed the measured ones by 13% in the median and were mostly too high, most of all in the magnets Fe and FeSn, at 1.7 and 2.6 times the measured."}, "notes": ["BoltzTraP2 interpolated the bands from 413 irreducible k-points. The sums over the Fermi surface are at 300 K, without spin–orbit coupling. The plasma frequency is Drude's, unscreened. All electrons are taken to have one mean free path λ, which isn't calculated. Correlations that make electrons heavier are left out.", "These figures depend on the U, and this method can leave a real Mott insulator metallic.", "These are the figures of the magnetic order that is given, and can change much with that order.", "The remaining notes are on the crystal's structure and ground state.", "r²SCAN can make the volume of a compound of divalent Eu 5% too small.", "r²SCAN+U can choose the wrong magnetic order, or give one to a crystal that really has none."], "caution": "Some of these results are doubtful; see the notes after them.", "structure": {"cell": {"a": 5.526, "b": 10.444, "c": 7.906, "beta": 110.37}, "sites": [["Eu", "4e", 0.0342, 0.0215, 0.2577], ["Cr", "4e", 0.3787, 0.2453, 0.596], ["F", "4e", 0.085, 0.1259, 0.5478], ["F", "4e", 0.1407, 0.1111, 0.0053], ["F", "4e", 0.3437, 0.2077, 0.3363], ["F", "4e", 0.3339, 0.6439, 0.3597], ["F", "4e", 0.4064, 0.5999, 0.8181]], "relaxed_in": "r²SCAN+U (U = 1 eV on Cr)", "starting_structure": "a guess, made by putting other elements into another crystal's structure, and relaxing or resizing it with learned potentials"}, "values": {"plasma_frequency_eV": 0.7, "rms_fermi_velocity_1e5_m_per_s": 0.56, "resistivity_times_mean_free_path_1e-16_ohm_m2": 103, "lowest_plasma_frequency_eV": 0.25, "highest_plasma_frequency_eV": 1.15, "resistivity_times_mean_free_path_along_best_axis_1e-16_ohm_m2": 51.1, "resistivity_times_mean_free_path_along_worst_axis_1e-16_ohm_m2": 250, "spin_polarisation_of_current_percent": 100}, "ground_state": {"method": "r²SCAN+U", "program": "dft", "energy_above_hull_meV_per_atom": 33, "magnetic_order": "ferromagnetic", "kind_of_order_is_decided_in_this_method": false}, "notes_on_the_results": {"notes": ["The plasma frequency is 1.15 eV along c, 0.29 along b and 0.25 normal to the bc plane, with a root mean square of 0.70.", "The resistivity times λ is 51.1 × 10⁻¹⁶ Ω m² along c, 183 along b and 250 normal to the bc plane, with a harmonic mean of 103.", "The mean plasma frequency is 0.70 eV for the majority spin and 0.00 eV for the minority spin, which add in squares. In these sums the two spins have 0.93 and 0.00 states per eV and atom. With one relaxation time, the current's spin polarisation is 100%, in favour of the majority spin.", "r²SCAN+U puts europium's filled 4f states too high, so the real crystal may be a semiconductor, with no Fermi surface.", "Its free electrons move almost only along one direction. Such a metal often opens a gap by a Peierls distortion, which needs a larger cell or less symmetry than the relaxation allows.", "The remaining notes are on the crystal's structure and ground state.", "The lowest calculated mixture of competing phases rests on the fitted energy of Cr, with which that metal's compounds are usually off by 0.1 eV for each of its atoms, and seldom by over 0.3. Alloys and other metal-rich compounds of Cr are left out in r²SCAN+U, and one of them might lower the mixture.", "The magnetic order is undecided, since the lowest states are too close to rank with confidence.", "r²SCAN puts europium's filled 4f states too high, which often closes a gap, and then makes its magnetic order unreliable. In that functional the crystal's electrons nearly fill whole bands, so the real one may well be a semiconductor."]}, "run_times": {"this_property": ["r²SCAN+U single point with band energies, 5 runs (28 atoms, 240 k-points, spin-polarised): from 2.0 min (bands at 68 k-points) to 6.8 min (bands at 413 k-points) on 16 vCPUs (Intel Xeon), summing to 21 min.", "BoltzTraP2, band interpolation and Boltzmann transport, 3 runs (28 atoms, 20 bands): from 6 s (68 irreducible k-points) to 7 s (413 irreducible k-points) on 4 vCPUs (AMD EPYC), summing to 19 s.", "Together these used 5.6 vCPU-hours."]}}